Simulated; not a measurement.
{"formula": "LaPt3Si", "space_group": "P4mm", "property": "Bader charges", "method": {"name": "r²SCAN, with Bader's analysis of the density", "program": "our DFT code", "known_error": "In our tests on over 100 crystals, our DFT code's and VASP's mean charges of an element differed by 0.01 e in the median, and by about 0.3 e at most, in perchlorates, where our DFT code's match a calculation with all the electrons."}, "notes": ["Sites are numbered by element in the order of the structure's list, and are given only where an element's atoms differ by 0.05 e or more.", "A Bader charge is not an oxidation state: in a salt it's usually smaller, and in an alloy it also counts how the atoms share the space.", "Our own script averages the atoms' charges, and gives any maximum of the density on a bond between two like atoms of a non-metal or metalloid to those atoms.", "Electrons between the atoms, as in an electride, count as an atom's unless the density has a maximum there.", "The values leave out spin–orbit coupling."], "structure": {"cell": {"a": 4.137, "c": 5.475}, "sites": [["La", "1a", 0, 0, 0], ["Pt", "1b", 0.5, 0.5, 0.1403], ["Pt", "2c", 0.5, 0, 0.496], ["Si", "1b", 0.5, 0.5, 0.7174]], "relaxed_in": "r²SCAN", "starting_structure": "a calculated one from the Materials Project"}, "values": {"mean_charges_e": {"La": 1.72, "Pt": -1.08, "Si": 1.51}, "charges_of_unlike_sites_e": {"Pt1": -1.3, "Pt2": -0.97}, "mean_basin_volumes_Å3": {"La": 19.5, "Pt": 21.8, "Si": 9.0}}, "ground_state": {"method": "r²SCAN", "program": "our DFT code", "energy_above_hull_meV_per_atom": 0, "magnetic_order": "none"}, "run_times": {"this_property": ["Our DFT code, r²SCAN single point with Bader charges (5 atoms, 864 k-points): 22 s on 4 vCPUs (AMD EPYC)."]}}